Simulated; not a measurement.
{"formula": "NH4Al(BH4)4", "space_group": "Fddd", "property": "electronic permittivity and Born charges", "method": {"name": "HSE06 perturbation theory, with the ions held, on the structure from r²SCAN+rVV10", "program": "dft", "known_error": "In our tests of HSE06 on 19 crystals without moments, the electronic permittivity was typically 2% from the measured one, and at worst 35% too low, but no tested crystal was molecular or hydrogen-bonded."}, "notes": ["The indices and the reflectance, at normal incidence, hold well below the gap and above the vibrations, and the polarisability is by Clausius and Mossotti's relation. A single permittivity is a mean over directions, and the single index and the reflectance follow from the mean electronic permittivity. The principal indices are listed lowest first, and the birefringence is their spread.", "Tensors have x along a and y in the plane of a and b, and a Born tensor is that of the atom at its site's listed position, with a row for each direction of the field. An element's sites are numbered in the structure's order.", "The structure's stability wasn't tested in HSE06.", "The remaining notes are on the crystal's structure and ground state.", "In a crystal of molecules, the gap in r²SCAN+rVV10 was typically 35 to 45% narrower than by G₀W₀ in our tests."], "structure": {"origin_choice": 2, "cell": {"a": 9.834, "b": 11.232, "c": 15.732}, "sites": [["N", "8a", 0.125, 0.125, 0.125], ["H", "32h", 0.0207, 0.0464, 0.7927], ["H", "32h", 0.0132, 0.3405, 0.7987], ["H", "32h", 0.0549, -0.0095, 0.676], ["H", "32h", 0.0655, 0.0716, 0.1628], ["H", "32h", 0.1352, 0.2708, 0.9561], ["Al", "8b", 0.125, 0.125, 0.625], ["B", "32h", 0.0211, 0.3031, 0.9708]], "relaxed_in": "r²SCAN+rVV10", "starting_structure": "a measured one from the Crystallography Open Database"}, "values": {"electronic_permittivity": 2.39, "refractive_index": 1.55, "principal_refractive_indices": [1.506, 1.559, 1.573], "birefringence": 0.067, "reflectance_below_the_gap": 0.046, "electronic_polarisability_Å3_per_formula_unit": 16.4, "electronic_permittivity_tensor": [[2.43, 0, 0], [0, 2.27, 0], [0, 0, 2.47]], "born_charges_e": [{"site": "N", "mean": -0.72, "tensor": [[-0.56, 0, 0], [0, -0.81, 0], [0, 0, -0.79]]}, {"site": "H1", "mean": -0.28, "tensor": [[-0.17, -0.04, 0.04], [-0.02, -0.16, 0.17], [-0.02, 0.11, -0.5]]}, {"site": "H2", "mean": -0.25, "tensor": [[-0.18, -0.15, 0.15], [-0.09, -0.32, 0.17], [0.12, 0.2, -0.26]]}, {"site": "H3", "mean": -0.28, "tensor": [[-0.33, 0.09, 0.27], [-0.02, -0.15, 0.04], [0.28, -0.07, -0.35]]}, {"site": "H4", "mean": 0.51, "tensor": [[0.43, 0.18, -0.16], [0.21, 0.55, -0.29], [-0.24, -0.36, 0.54]]}, {"site": "H5", "mean": -0.24, "tensor": [[-0.42, 0.09, 0.02], [0.11, -0.13, 0.02], [0.01, 0.02, -0.16]]}, {"site": "Al", "mean": 2.25, "tensor": [[2.53, 0, 0], [0, 1.46, 0], [0, 0, 2.76]]}, {"site": "B", "mean": 0.16, "tensor": [[0.18, 0.02, 0.1], [0, 0.04, -0.08], [0.01, 0.07, 0.24]]}]}, "ground_state": {"method": "r²SCAN+rVV10", "program": "dft", "energy_above_hull_meV_per_atom": 6, "magnetic_order": "none"}, "notes_on_the_results": {"notes": ["The remaining notes are on the crystal's structure and ground state.", "Its volume ends 7% smaller and its cell's b ends 11% shorter than in the measured structure from which it began. The calculation leaves out thermal and zero-point expansion."]}, "run_times": {"this_property": ["HSE06 single point (52 atoms, 9 k-points): 13 s on 16 vCPUs (Intel Xeon).", "HSE06 DFPT permittivity and Born charges with their ground state (52 atoms, 9 k-points, further k-points of its own for the field's response): 47 s on 16 vCPUs (Intel Xeon).", "Together these used 16 vCPU-minutes."]}}